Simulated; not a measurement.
{"formula": "PbHfO3", "space_group": "Pbam", "property": "the elastic constants, and the bulk, shear and Young's moduli", "method": {"name": "small strains, starting from the crystal as relaxed in RPBE", "program": "our DFT code", "run_in": "RPBE", "as_run": ["Our DFT code strained the relaxed crystal, in RPBE."], "in_general": "The cell is strained slightly along each independent direction, its atoms are relaxed, and the elastic constants are read from the stresses, in the ground state's own method and magnetic order. The moduli are Hill's means for a dense polycrystal at 0 K. They say how a perfect crystal gives at first, and nothing of when it yields or breaks. Our DFT code, VASP or ABINIT gives the forces and stresses, and our own scripts fit the constants to them. Outside our DFT code they also relax the atoms, and they correct VASP's stress for its cutoff."}, "notes": ["Our DFT code strained the relaxed crystal, in RPBE."], "structure": {"cell": {"a": 6.001, "b": 11.911, "c": 8.338}, "sites": [["Pb", "4g", 0.1978, 0.1334, 0], ["Pb", "4h", 0.1905, 0.1275, 0.5], ["Hf", "8i", 0.2389, 0.3774, 0.2503], ["O", "4e", 0, 0, 0.288], ["O", "4f", 0, 0.5, 0.2667], ["O", "4g", 0.2103, 0.8976, 0], ["O", "4h", 0.2292, 0.8485, 0.5], ["O", "8i", 0.0264, 0.2411, 0.225]], "relaxed_in": "RPBE", "starting_structure": "a measured one from the Crystallography Open Database"}, "values": {"bulk_modulus_in_GPa": 99, "shear_modulus_in_GPa": 64, "Young's_modulus_in_GPa": 158}, "notes_on_the_results": {"notes": ["Elastic constants in GPa (atoms relaxed under strains of about 1%, x along a and y in the plane of a and b): C₁₁ = 146, C₁₂ = 50.8, C₁₃ = 45.0, C₂₂ = 217, C₂₃ = 71.1, C₃₃ = 214, C₄₄ = 68.0, C₅₅ = 51.3, C₆₆ = 67.2.", "A polycrystal, by Hill's mean: bulk modulus 98.8 GPa, shear modulus 63.9 GPa, Young's modulus 158 GPa, Poisson's ratio 0.23."]}, "run_times": {"this_calculation": ["Our DFT code, RPBE relaxation in a fixed cell for the elastic constants, 7 runs (40 atoms, 36 k-points): from 25 s (2 steps) to 1.9 min (10 steps) on 16 vCPUs (AMD EPYC), summing to 11 min."]}}